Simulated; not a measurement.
{"formula": "Rb2AlTe3O12", "space_group": "R-3m", "property": "relaxed structure and formation energy", "method": {"name": "r²SCAN", "program": "our DFT code", "known_error": "On oxides and halides in our tests, it missed measured formation enthalpies by 0.07 eV per atom and volumes by 1% on average. Its competing phases and elements may have used any of our builds. Put on one zero, their energies agreed within 0.13 meV per atom in nine of ten, but about one magnetic run in fifty ended in another state."}, "notes": ["A learned potential took the relaxation's first steps, and DFT finished it. No distortion of lower symmetry was looked for, except any that an order of spins or orbitals brings, so the crystal may be unstable against one.", "The values with spin–orbit coupling rest on a further run, with no atom moved and the spins started along c. All the others leave it out. In our tests on six compounds, our DFT code and VASP differed by 0.01 eV per atom on average in the coupling's effect on the formation energy.", "The hull is built from a list of measured and predicted phases of these elements, in the same method. Most of those were relaxed by a learned potential and then loosely by DFT, which in a few left the potential's cell as it was.", "The states at the Fermi level are averaged over about 0.1 eV.", "A label such as O1 counts that element's sites, in the structure's order.", "The formation energy is relative to bcc Rb, fcc Al, trigonal Te and O₂ molecules.", "Our list of phases has no other structure of this formula, so none was compared.", "Without a U, r²SCAN can turn an insulating oxide or halide with moments into a metal.", "r²SCAN can give a metal moments that are too large, or that the real one lacks, and can choose the wrong order."], "caution": "Some of these results are doubtful; see the notes after them.", "structure": {"cell": {"a": 7.175, "c": 16.918}, "sites": [["Rb", "6c", 0, 0, 0.3686], ["Al", "3a", 0, 0, 0], ["Te", "9d", 0.5, 0, 0.5], ["O", "18h", 0.1275, 0.8725, 0.9399], ["O", "18h", 0.1315, 0.8685, 0.1944]], "relaxed_in": "r²SCAN", "before_relaxation": {"source": "a guess, made by putting other elements into another crystal's structure, and relaxing or resizing it with learned potentials", "space_group": "R-3m", "cell": {"a": 7.217, "c": 17.029}, "sites": [["Rb", "6c", 0, 0, 0.3696], ["Al", "3a", 0, 0, 0], ["Te", "9d", 0.5, 0, 0.5], ["O", "18h", 0.1263, 0.8737, 0.9393], ["O", "18h", 0.132, 0.868, 0.1957]]}}, "values": {"formation_energy_eV_per_atom": -1.528, "energy_above_hull_meV_per_atom": 5, "cohesive_energy_eV_per_atom": 4.08, "band_gap_eV": 0.0, "states_at_fermi_level_per_eV_per_atom": 0.28, "unenhanced_sommerfeld_coefficient_mJ_per_K2_per_mol_of_atoms": 0.67, "density_g_per_cm3": 5.1, "volume_Å3_per_atom": 13.97, "magnetic_order": "ferromagnetic", "kind_of_order_is_decided_in_this_method": false, "net_moment_μB_per_formula_unit": 1.0, "formation_energy_with_spin_orbit_eV_per_atom": -1.516, "band_gap_with_spin_orbit_eV": 0.0, "states_at_fermi_level_with_spin_orbit_per_eV_per_atom": 0.28, "dimensions_of_bonding": 3, "is_polar": false, "nearest_neighbours_Å": {"Te–O": 1.87, "Al–O": 1.88, "Rb–O": 3.02}, "neighbours": {"Rb": "9 O (3 at 3.02, 3 at 3.06 and 3 at 3.37 Å) [9 more O at 3.65 to 3.68 Å]", "Al": "6 O at 1.88 Å [AlO₆ octahedron, angles 86 to 94°]", "Te": "6 O (2 at 1.87 and 4 at 1.95 Å) [TeO₆ octahedron, angles 86 to 94°]", "O1": "1 Te at 1.87 Å, 1 Al at 1.88 Å (Te–O–Al 138°) and 1 Rb at 3.02 Å", "O2": "2 Te at 1.95 Å (134° apart) and 2 Rb at 3.06 and 3.37 Å"}, "lowest_mixture_of_other_formulas": [{"formula": "Rb2Te2O7", "space_group": "Pbam", "share_of_atoms": 0.458, "formation_energy_eV_per_atom": -1.35, "structure_is_by_analogy": true}, {"formula": "Al2TeO6", "space_group": "P4_2/mnm", "share_of_atoms": 0.25, "formation_energy_eV_per_atom": -2.38, "structure_is_by_analogy": true}, {"formula": "RbTe2O6", "space_group": "C2/m", "share_of_atoms": 0.25, "formation_energy_eV_per_atom": -1.272, "structure_is_by_analogy": true}, {"formula": "O2", "space_group": "C2/m", "share_of_atoms": 0.042, "formation_energy_eV_per_atom": -0.028, "structure_is_from": "the Materials Project"}], "energy_above_that_mixture_meV_per_atom": 5}, "notes_on_the_results": {"notes": ["Through its 6 O, Al shares corners with 6 Te. Through its 6 O, Te shares corners with 2 Al and 4 Te (Te–O–Te 134°). That count leaves out Rb.", "The relaxed crystal is itself among the listed phases, one built by analogy with a form of Cs₂AlTe₃O₁₂.", "The magnetic order is undecided, since a rougher run with opposed spins, which are slight within the atomic spheres, ended near or below parallel spins and wasn't followed up.", "Its Fermi level lies about 0.2 eV below a gap of about 1.9 eV, with 1 hole between them for every 18 atoms."]}, "run_times": {"relaxation_and_ground_state": ["The learned potential PET-MAD, first guess at the structure, which DFT may not use (18 atoms): 20 s on 4 vCPUs (AMD EPYC).", "Our DFT code, r²SCAN single point, 6 runs (18 atoms): from 9 s (5×5×5 k-mesh, light settings) to 35 s (5×5×5 k-mesh, spin-polarised, light settings) on 4 vCPUs (Intel Xeon), summing to 1.8 min.", "Our DFT code, r²SCAN single point, 7 runs: from 5 s (18 atoms, 7×7×7 k-mesh) to 19 s (18 atoms, 5×5×5 k-mesh, spin-polarised, light settings) on 16 vCPUs, summing to 66 s.", "Our DFT code, r²SCAN relaxation, 3 runs (18 atoms): from 5 s (196 k-points, 4 steps) to 13 s (7×7×7 k-mesh, 4 steps) on 16 vCPUs, summing to 26 s.", "Our DFT code, r²SCAN single point with band energies, 2 runs (18 atoms, 7×7×7 k-mesh, spin-polarised): 8 s (bands at 15 k-points) and 25 s (bands at 111 k-points) on 16 vCPUs.", "Our DFT code, r²SCAN single point with density of states (18 atoms, 80 k-points, 640-point k-mesh for the density of states, spin-polarised): 14 s on 16 vCPUs (Intel Xeon).", "Our DFT code, r²SCAN+SOC single point with density of states (18 atoms, 80 k-points, 640-point k-mesh for the density of states): 57 s on 16 vCPUs (Intel Xeon).", "Together these used 61 vCPU-minutes."]}}